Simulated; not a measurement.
{"material": "amorphous SiO₂/largely crystalline HfO₂ with an oxide layer of 50% Sr and 50% Ta", "family": "dipole layers between amorphous silica and largely crystalline hafnia", "design": {"dopant": "Ta", "codopant": "Sr", "share": 50}, "added_cations_1e14_per_cm2": {"Sr": 3.63, "Ta": 3.63}, "method": "Learned potentials made this structure. NEP89 quenched the two films, and PET-MAD relaxed them, and then, with every mass set to 25 u, melted the middle of the stack at 5000 K, held it at 3200 K for 4.5 ps, cooled it to 1400 K in 9 ps and then to 100 K, and relaxed it. r²SCAN at 500 eV (PAW, Γ point, dipole correction) then relaxed it for up to 12 steps, towards 0.12 eV/Å. Atoms tagged 0 stayed where the potentials put them, and those tagged 2 moved as one body. The undoped stacks' and crystalline oxides' values were calculated beforehand in the DFT code, with the same PAW files. A threshold shift is the vacuum step of a blank, which is the same stack with a layer of HfO₂, less this stack's.", "check_against_measurements": "This method missed its check: for six elements, differences between mean shifts were 0.32 V off, where 0.25 was allowed and predicting no change gives 0.44. That supports a large change's direction, and not its size. The other quantities are unchecked. Measured with Sr alone, in other stacks: the most negative of five caps of unknown dose (Kirsch et al., Applied Physics Letters, 2008), whose shifts were 0.25 to 0.6 V in size (Sivasubramani et al., VLSI Symposium 2007).", "limits": "There is no silicon channel, gate metal or fixed charge, and the layer was put at the interface by hand. The potentials have no explicit long-range electrostatics. PET-MAD's energies favour large dipoles more than r²SCAN's do, so it probably exaggerates differences between layers. The slab's free faces can set its gap. The melt's height is fixed by an assumed volume for each oxide, which the added thickness mostly repeats.", "note": "This is one small glass. Its step scatters from glass to glass by 0.6 to 1.2 V, depending on the layer, so only the mean of many is a prediction. A state's shares are as the DFT code divides it among the atoms, and another division would give other shares.", "zero_of_the_shifts": "The blank only adds HfO₂ to HfO₂, which should shift nothing, yet its vacuum step lies 0.26 ± 0.05 V from that of the stack with no layer, for an unknown cause. So the zero of these shifts is unsure by about that much, and those from the blank were mostly more negative than the measured ones.", "threshold_shift_of_all_cells_V": {"mean": -0.627, "standard_error": 0.074, "cells": 128, "mean_from_the_stack_with_no_layer": -0.362}, "r2SCAN": {"vacuum_step_hafnia_less_silica_eV": -0.372, "slab_gap_eV": 4.131, "highest_filled_state_shares": {"O": 0.95, "Si": 0.0, "Hf": 0.04, "Sr": 0.0, "Ta": 0.01}, "lowest_empty_state_shares": {"O": 0.54, "Si": 0.15, "Hf": 0.05, "Sr": 0.02, "Ta": 0.25}, "threshold_shift_V": -1.011, "largest_force_left_eV_per_angstrom": 0.088, "dopants": {"Sr": {"effective_coordination_number": 5.54, "oxygen_bond_angstrom": 2.559, "share_of_its_oxygens_on_Si": 0.28, "share_of_its_oxygens_on_Hf": 0.5}, "Ta": {"effective_coordination_number": 5.21, "oxygen_bond_angstrom": 1.935, "share_of_its_oxygens_on_Si": 0.05, "share_of_its_oxygens_on_Hf": 0.68}}, "Si_O_Si_bridges": 46, "oxygens_on_one_Si": 4, "O_O_bonds": 0}, "structure_from_the_learned_potentials": {"cell_angstrom": [10.5, 10.5, 30.0], "elements": "O O O O O O O O Si O Si O O O Si O Si O O Si O Si O O Si Si Si O O O Si O O O Si O Si O O O Si O O O O O O O O Si Si Si Si O Si O O O O Si O O Si O Si O Si O O O Si Si Hf O O Hf Hf O O O O Hf O O O O O Hf O Hf O O O O Hf O O Hf O Hf O Hf O O O O O O Hf O O O O Hf Hf Hf O Hf O O Hf O O O Hf O Hf O O O Hf Hf O O Hf O Hf O O O Hf O Hf O Sr Sr O O Sr O O Ta O O Sr Ta O O Ta O O O O O Ta O", "tags": "0010101011011011001010000001111001010101011010001010001011110011101010112121222212122121111211212112121222112222121121221121221221221121111212111111111111111111111111", "positions_angstrom": [[5.346, 7.885, 5.786], [6.791, 5.822, 6.186], [7.777, 9.622, 10.719], [0.037, 2.566, 7.002], [6.33, 5.238, 12.939], [3.437, 4.273, 8.421], [6.283, 7.113, 15.004], [1.665, 0.792, 6.034], [3.821, 9.35, 11.317], [6.218, 1.058, 10.226], [1.586, 2.216, 6.796], [7.336, 4.889, 10.322], [0.037, 9.682, 11.37], [2.336, 8.826, 7.532], [7.657, 0.496, 9.815], [1.785, 3.122, 10.37], [7.77, 0.373, 6.634], [4.191, 5.452, 6.162], [7.795, 3.164, 12.182], [1.474, 7.513, 8.008], [5.638, 1.795, 12.528], [8.383, 5.905, 6.456], [7.542, 0.557, 8.23], [5.347, 9.317, 7.982], [9.937, 8.491, 6.246], [5.214, 8.133, 9.097], [2.143, 9.734, 6.171], [0.728, 4.418, 12.281], [5.323, 9.34, 11.952], [3.911, 8.534, 9.938], [9.732, 0.65, 11.649], [5.153, 6.782, 8.181], [8.458, 3.424, 8.321], [2.625, 2.698, 13.016], [2.932, 2.97, 9.236], [3.652, 0.457, 11.194], [5.375, 6.476, 6.584], [7.138, 7.711, 12.637], [8.534, 5.994, 8.081], [2.405, 8.716, 11.95], [9.028, 3.075, 6.823], [7.052, 2.23, 14.604], [9.91, 5.025, 10.048], [8.937, 9.77, 6.335], [0.327, 7.005, 11.702], [9.098, 7.178, 5.709], [3.725, 9.862, 5.73], [1.899, 6.135, 7.229], [9.074, 1.175, 10.248], [8.52, 4.809, 9.191], [6.702, 8.636, 11.413], [2.922, 4.879, 6.99], [5.168, 9.394, 6.354], [10.449, 7.977, 7.7], [6.018, 6.801, 13.459], [0.84, 8.941, 5.467], [6.36, 7.728, 10.124], [0.391, 1.682, 12.172], [4.478, 7.024, 13.039], [1.463, 2.986, 11.969], [6.382, 10.398, 5.92], [2.355, 1.893, 8.182], [0.974, 8.336, 11.084], [4.272, 2.65, 10.13], [7.276, 1.909, 13.068], [8.192, 1.866, 6.126], [4.926, 1.512, 11.065], [2.261, 3.598, 6.198], [1.446, 7.738, 9.639], [8.988, 4.465, 5.971], [10.251, 5.494, 11.582], [7.533, 4.728, 11.949], [3.984, 2.341, 24.108], [1.905, 3.788, 16.609], [2.695, 4.094, 24.478], [3.186, 5.272, 17.179], [1.318, 4.093, 23.008], [0.196, 9.344, 22.712], [7.976, 5.837, 22.518], [7.97, 9.338, 22.517], [2.954, 9.186, 14.836], [3.981, 9.341, 24.109], [4.192, 4.077, 20.781], [5.449, 5.842, 22.71], [5.135, 7.592, 24.529], [6.821, 4.093, 20.819], [2.722, 9.342, 22.526], [5.48, 4.144, 19.04], [5.143, 7.679, 17.344], [0.03, 4.105, 19.192], [3.416, 1.145, 18.884], [7.94, 7.59, 24.47], [6.945, 0.538, 20.832], [1.581, 7.532, 20.81], [1.318, 7.594, 23.01], [1.782, 9.232, 18.945], [2.69, 0.592, 24.48], [3.008, 9.194, 20.489], [9.305, 4.114, 20.707], [3.986, 5.841, 24.106], [9.412, 0.694, 20.335], [6.57, 4.093, 23.003], [4.636, 9.306, 19.336], [10.381, 7.594, 24.533], [5.137, 4.092, 24.531], [2.692, 7.594, 24.482], [4.946, 4.357, 16.908], [1.535, 4.133, 20.87], [9.229, 9.341, 24.101], [2.726, 5.845, 22.525], [0.199, 2.344, 22.712], [5.445, 9.344, 22.713], [1.213, 2.41, 19.122], [9.231, 2.343, 24.102], [2.767, 7.472, 14.074], [0.541, 0.402, 19.098], [5.132, 0.593, 24.533], [2.852, 2.489, 20.391], [7.939, 0.594, 24.466], [10.379, 0.593, 24.53], [0.304, 7.557, 19.079], [1.636, 5.747, 18.792], [7.942, 4.095, 24.479], [6.776, 7.645, 20.866], [6.562, 0.594, 23.001], [7.973, 2.351, 22.518], [8.216, 9.415, 20.277], [0.202, 5.845, 22.717], [10.384, 4.091, 24.532], [1.795, 0.529, 20.865], [1.316, 0.593, 23.008], [9.231, 5.841, 24.104], [9.203, 2.701, 18.53], [0.744, 7.339, 14.221], [6.565, 7.593, 23.0], [1.21, 0.859, 17.135], [2.912, 5.73, 20.463], [7.145, 8.613, 18.57], [10.254, 9.943, 15.196], [2.724, 2.34, 22.526], [8.177, 5.877, 20.388], [5.446, 2.344, 22.712], [7.982, 2.336, 20.276], [6.556, 2.493, 18.766], [1.689, 0.722, 14.406], [4.651, 3.353, 14.516], [3.402, 3.576, 18.64], [9.721, 9.348, 18.719], [7.701, 1.533, 16.771], [6.684, 5.874, 18.978], [8.621, 7.634, 16.184], [6.816, 8.194, 16.564], [6.535, 9.906, 16.122], [8.856, 5.532, 12.393], [3.71, 9.7, 17.061], [10.33, 8.185, 15.612], [9.56, 5.878, 18.802], [4.124, 7.443, 20.829], [2.59, 2.167, 17.381], [4.206, 6.028, 18.89], [9.314, 7.649, 20.579], [3.612, 1.561, 15.945], [8.452, 0.757, 12.733], [3.16, 6.172, 15.448], [5.483, 7.567, 19.346], [0.869, 7.759, 17.071]]}, "structure_after_r2SCAN": {"cell_angstrom": [10.5, 10.5, 30.0], "elements": "O O O O O O O O Si O Si O O O Si O Si O O Si O Si O O Si Si Si O O O Si O O O Si O Si O O O Si O O O O O O O O Si Si Si Si O Si O O O O Si O O Si O Si O Si O O O Si Si Hf O O Hf Hf O O O O Hf O O O O O Hf O Hf O O O O Hf O O Hf O Hf O Hf O O O O O O Hf O O O O Hf Hf Hf O Hf O O Hf O O O Hf O Hf O O O Hf Hf O O Hf O Hf O O O Hf O Hf O Sr Sr O O Sr O O Ta O O Sr Ta O O Ta O O O O O Ta O", "tags": "0010101011011011001010000001111001010101011010001010001011110011101010112121222212122121111211212112121222112222121121221121221221221121111212111111111111111111111111", "positions_angstrom": [[5.346, 7.885, 5.786], [6.791, 5.822, 6.186], [7.8, 9.579, 10.702], [0.037, 2.566, 7.002], [6.359, 5.126, 12.9], [3.437, 4.273, 8.421], [6.315, 6.974, 14.924], [1.665, 0.792, 6.034], [3.846, 9.306, 11.34], [6.221, 0.997, 10.216], [1.586, 2.216, 6.796], [7.341, 4.871, 10.313], [0.082, 9.666, 11.355], [2.336, 8.826, 7.532], [7.673, 0.457, 9.813], [1.798, 3.11, 10.371], [7.77, 0.373, 6.634], [4.191, 5.452, 6.162], [7.836, 3.073, 12.112], [1.474, 7.513, 8.008], [5.669, 1.759, 12.502], [8.383, 5.905, 6.456], [7.542, 0.557, 8.23], [5.347, 9.317, 7.982], [9.937, 8.491, 6.246], [5.214, 8.133, 9.097], [2.143, 9.734, 6.171], [0.784, 4.411, 12.269], [5.358, 9.296, 11.96], [3.92, 8.525, 9.944], [9.765, 0.62, 11.63], [5.153, 6.782, 8.181], [8.458, 3.424, 8.321], [2.656, 2.633, 12.996], [2.932, 2.97, 9.236], [3.675, 0.412, 11.217], [5.375, 6.476, 6.584], [7.183, 7.619, 12.577], [8.534, 5.994, 8.081], [2.427, 8.664, 11.961], [9.028, 3.075, 6.823], [7.112, 2.156, 14.563], [9.915, 4.996, 10.04], [8.937, 9.77, 6.335], [0.274, 6.995, 11.648], [9.098, 7.178, 5.709], [3.725, 9.862, 5.73], [1.899, 6.135, 7.229], [9.098, 1.129, 10.226], [8.52, 4.809, 9.191], [6.728, 8.59, 11.4], [2.922, 4.879, 6.99], [5.168, 9.394, 6.354], [10.449, 7.977, 7.7], [6.062, 6.694, 13.382], [0.84, 8.941, 5.467], [6.372, 7.714, 10.097], [0.4, 1.67, 12.15], [4.541, 6.939, 12.901], [1.487, 2.955, 11.974], [6.382, 10.398, 5.92], [2.355, 1.893, 8.182], [0.997, 8.308, 11.085], [4.277, 2.603, 10.103], [7.31, 1.844, 13.031], [8.192, 1.866, 6.126], [4.935, 1.476, 11.052], [2.261, 3.598, 6.198], [1.473, 7.722, 9.634], [8.988, 4.465, 5.971], [10.27, 5.458, 11.577], [7.568, 4.641, 11.923], [4.239, 2.017, 24.01], [2.074, 3.567, 16.526], [2.95, 3.77, 24.38], [3.361, 5.045, 17.118], [1.574, 3.769, 22.91], [0.452, 9.019, 22.613], [8.231, 5.512, 22.419], [8.226, 9.014, 22.419], [3.06, 8.939, 14.867], [4.236, 9.017, 24.01], [4.441, 3.752, 20.686], [5.705, 5.518, 22.612], [5.39, 7.267, 24.431], [7.062, 3.789, 20.706], [2.978, 9.017, 22.427], [5.696, 3.853, 18.938], [5.325, 7.42, 17.282], [0.254, 3.793, 19.102], [3.675, 0.909, 18.718], [8.196, 7.266, 24.371], [7.194, 0.229, 20.722], [1.821, 7.218, 20.71], [1.573, 7.27, 22.912], [2.025, 8.918, 18.808], [2.945, 0.267, 24.382], [3.211, 8.863, 20.395], [9.547, 3.787, 20.615], [4.242, 5.517, 24.008], [9.66, 0.402, 20.224], [6.825, 3.768, 22.905], [4.868, 9.021, 19.3], [10.636, 7.27, 24.435], [5.392, 3.768, 24.432], [2.948, 7.27, 24.383], [5.108, 4.104, 16.833], [1.775, 3.82, 20.768], [9.484, 9.017, 24.003], [2.981, 5.521, 22.426], [0.454, 2.019, 22.614], [5.7, 9.019, 22.615], [1.434, 2.094, 19.032], [9.486, 2.018, 24.003], [2.892, 7.252, 14.056], [0.774, 0.087, 18.98], [5.388, 0.268, 24.434], [3.091, 2.188, 20.291], [8.194, 0.27, 24.368], [10.634, 0.268, 24.432], [0.523, 7.243, 18.987], [1.857, 5.48, 18.698], [8.197, 3.77, 24.38], [7.022, 7.328, 20.766], [6.817, 0.269, 22.902], [8.228, 2.026, 22.42], [8.465, 9.114, 20.185], [0.457, 5.52, 22.619], [10.639, 3.766, 24.434], [2.057, 0.207, 20.738], [1.571, 0.269, 22.91], [9.486, 5.516, 24.006], [9.425, 2.405, 18.421], [0.882, 7.073, 14.126], [6.82, 7.269, 22.902], [1.41, 0.6, 17.021], [3.143, 5.412, 20.377], [7.377, 8.316, 18.478], [10.391, 9.704, 15.111], [2.98, 2.015, 22.428], [8.401, 5.558, 20.288], [5.702, 2.019, 22.614], [8.213, 2.025, 20.171], [6.768, 2.206, 18.658], [1.827, 0.503, 14.36], [4.713, 3.271, 14.485], [3.564, 3.345, 18.561], [9.95, 9.038, 18.63], [7.896, 1.349, 16.657], [6.902, 5.575, 18.877], [8.746, 7.349, 15.99], [6.988, 7.963, 16.507], [6.681, 9.687, 16.113], [8.885, 5.432, 12.402], [4.055, 9.549, 16.997], [10.467, 7.935, 15.506], [9.778, 5.556, 18.711], [4.367, 7.123, 20.768], [2.766, 1.937, 17.279], [4.429, 5.746, 18.816], [9.55, 7.334, 20.476], [3.763, 1.358, 15.813], [8.482, 0.69, 12.705], [3.358, 5.873, 15.331], [5.696, 7.268, 19.282], [0.976, 7.436, 16.956]]}, "run_times": ["melt and quench of 2 cells with the learned potential PET-MAD, 64 runs (166 atoms): 3,141 to 6,192 s each on 4 vCPUs (AMD EPYC).", "r²SCAN relaxation, 128 runs (166 atoms): 117 to 1,399 s each on 16 vCPUs (AMD EPYC, Intel Xeon).", "HSE06 single point, 4 runs (166 atoms): 472 to 750 s each on 16 vCPUs (AMD EPYC, Intel Xeon)."]}